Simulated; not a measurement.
{"formula": "CaAg2Zn10", "space_group": "Fmmm", "property": "optical response and colour of a metal", "method": {"name": "r²SCAN", "program": "dft", "known_error": "In our tests on 21 metals, its reflectance near 633 nm missed the measured one by 4 percentage points in the median, but by 19 to 28 in copper, TiN and AuAl₂, and in an earlier test by 38 in VN."}, "notes": ["The spectrum is that of independent particles, without local fields or spin–orbit coupling. The free electrons' damping isn't calculated, but taken as 0.1 eV. The transitions between bands are smeared by 0.1 eV, and their lifetimes, which would smooth peaks and dips, are left out.", "A reflectance is a flat surface's at normal incidence, and the colour is that of its mirror reflection in daylight. They and ε are means over polarisations. The film is free-standing and has that mean ε, and the sunlight is AM1.5G. The sphere is far smaller than the wavelength, and a value for a range is a mean over photon energy.", "The lowest plasmon is taken as the first energy at which ε₁ rises through zero with an ε₂ under 2, or under 5 if that zero is sharp. The strongest peak of energy loss can lie far higher. Over 8 eV ε₁ often grazes zero, so the plasmon can be many eV wide, and another zero could have counted. Its energy hasn't been tested against measurement."], "values": {"unscreened_plasma_energy_of_free_electrons_eV": 6.14, "least_unscreened_plasma_energy_over_polarisations_eV": 5.67, "polarisation_of_plasmon_and_onset": "along a", "lowest_plasmon_eV": 10.24, "interband_onset_eV": null, "reflectance_percent": {"450 nm": 70, "550 nm": 74, "633 nm": 78, "650 nm": 78}, "permittivity_at_633_nm": {"ε1": -21, "ε2": 17}, "interband_ε2": {"0.5 eV": 151, "0.75 eV": 81, "1 eV": 49, "1.25 eV": 32, "1.5 eV": 24, "2 eV": 16, "3 eV": 9.9, "5 eV": 3.7}, "plasmonic_quality_−ε1/ε2_at_633_nm": 1.2, "colour_CIELAB": {"L*": 89, "a*": 1, "b*": 3, "C*": 4}, "sunlight_absorbed_by_an_opaque_piece_percent": 21, "daylight_through_a_10_nm_film_percent": 23, "width_of_hyperbolic_range_eV": 0.0, "absorption_of_a_small_sphere_in_water_um2_per_um3": {"400 to 700 nm": 13, "700 to 1350 nm": 2.2}, "mean_interband_ε2_from_800_to_2500_nm": 59}, "structure": {"cell": {"a": 5.347, "b": 12.555, "c": 12.553}, "sites": [["Ca", "4a", 0, 0, 0], ["Ag", "8e", 0.25, 0.25, 0], ["Zn", "8d", 0.25, 0, 0.25], ["Zn", "16m", 0, 0.1074, 0.3874], ["Zn", "16m", 0, 0.1759, 0.1804]], "relaxed_in": "r²SCAN", "starting_structure": "a calculated one from the Alexandria database"}, "ground_state": {"method": "r²SCAN", "program": "dft", "energy_above_hull_meV_per_atom": 72, "magnetic_order": "none"}, "notes_on_the_results": {"notes": ["The free electrons' plasma energy is 6.14 eV (7.0 along a, 5.7 along b and 5.7 along c). The plasmon is given for light polarised along a, where the crystal conducts best. With the transitions between bands, the lowest plasmon lies at 10.24 eV, where that polarisation's ε₁ rises through zero and ε₂, with the free electrons' part, is 0.96.", "For light polarised along a, the ε₂ of the transitions between bands is already over 1 at 0.3 eV, the lowest energy that is looked at, so no onset is given. A clear window, in which it stays under 1 just above the plasmon, is looked for only where the plasmon lies under 5 eV.", "At 633 nm, depending on the polarisation, it reflects 79% along a, 78% along b and 76% along c, a contrast of 3 points.", "The absorption of a small sphere of it in water has no strong, clear peak between 0.5 and 5 eV, but rises to 129 μm² per μm³ by 5 eV. The sphere's plasmon needs ε₁ near −3.5 and a small ε₂."]}, "run_times": {"this_property": ["r²SCAN single point with independent-particle optics (13 atoms, 375 k-points, 156 bands, k·p interpolation between the k-points): 1.9 min on 4 vCPUs (AMD EPYC)."]}}